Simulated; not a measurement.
{"formula": "Cd2ZnTe3", "space_group": "Cc", "property": "relaxed structure and formation energy", "method": {"name": "r²SCAN+rVV10", "program": "dft", "known_error": "On compounds with a large volume per atom in our tests, it missed measured formation enthalpies by 0.06 eV per atom and volumes by 1.7% on average. Its competing phases and elements may have used one too. Put on one zero, their energies agreed within 0.13 meV per atom in nine of ten, but about one magnetic run in fifty ended in another state."}, "notes": ["A learned potential took the relaxation's first steps, and DFT finished it. No distortion of lower symmetry was looked for, except any that an order of spins or orbitals brings, so the crystal may be unstable against one.", "The values with spin–orbit coupling rest on a further run, with no atom moved. All the others leave it out.", "The hull is built from a list of measured and predicted phases of these elements, in the same method. Most of those were relaxed by a learned potential and then loosely by DFT, which in a few left the potential's cell as it was.", "A label such as Cd1 counts that element's sites, in the structure's order.", "The formation energy is relative to hcp Cd, hcp Zn and trigonal Te.", "Our list of phases has no other structure of this formula, so none was compared.", "The gap in r²SCAN+rVV10 is typically 20 to 30% too narrow, by our tests.", "With spin–orbit coupling a gap in r²SCAN+rVV10 is usually too narrow, so it needn't be nearer the real one than the gap without."], "values": {"formation_energy_eV_per_atom": -0.518, "energy_above_hull_meV_per_atom": 4, "cohesive_energy_eV_per_atom": 2.49, "band_gap_eV": 1.34, "gap_is_direct": true, "least_direct_gap_eV": 1.34, "density_g_per_cm3": 5.77, "volume_Å3_per_atom": 32.27, "magnetic_order": "none", "formation_energy_with_spin_orbit_eV_per_atom": -0.51, "band_gap_with_spin_orbit_eV": 1.08, "least_direct_gap_with_spin_orbit_eV": 1.08, "dimensions_of_bonding": 3, "is_polar": true, "nearest_neighbours_Å": {"Zn–Te": 2.64, "Cd–Te": 2.81}, "neighbours": {"Cd1": "4 Te (3 at 2.82 and 1 at 2.83 Å) [CdTe₄ tetrahedron, angles 106 to 114°]", "Cd2": "4 Te (2 at 2.81 and 2 at 2.82 Å) [CdTe₄ tetrahedron]", "Zn": "4 Te (3 at 2.64 and 1 at 2.65 Å) [ZnTe₄ tetrahedron]", "Te1": "2 Zn at 2.64 and 2.65 Å and 2 Cd at 2.82 and 2.83 Å", "Te2": "1 Zn at 2.64 Å and 3 Cd (2 at 2.81 and 1 at 2.82 Å)", "Te3": "1 Zn at 2.64 Å and 3 Cd at 2.82 Å"}, "lowest_mixture_of_other_formulas": [{"formula": "CdTe", "space_group": "F-43m", "share_of_atoms": 0.667, "formation_energy_eV_per_atom": -0.517, "structure_is_from": "the Materials Project"}, {"formula": "ZnTe", "space_group": "F-43m", "share_of_atoms": 0.333, "formation_energy_eV_per_atom": -0.534, "structure_is_from": "the Materials Project"}], "energy_above_that_mixture_meV_per_atom": 4}, "structure": {"cell": {"a": 7.791, "b": 13.542, "c": 7.771, "beta": 109.16}, "sites": [["Cd", "4a", 0, 0.0845, 0], ["Cd", "4a", 0.0022, 0.2542, 0.4994], ["Zn", "4a", 0.0006, 0.4203, 0.9987], ["Te", "4a", 0.1166, 0.4253, 0.3602], ["Te", "4a", 0.1208, 0.2601, 0.8823], ["Te", "4a", 0.1423, 0.0843, 0.3832]], "relaxed_in": "r²SCAN+rVV10", "before_relaxation": {"source": "a calculated one from the Alexandria database", "space_group": "Cc", "cell": {"a": 7.914, "b": 13.734, "c": 7.895, "beta": 109.29}, "sites": [["Cd", "4a", 0, 0.0839, 0], ["Cd", "4a", 0.0017, 0.2541, 0.5001], ["Zn", "4a", 0.0004, 0.4198, 0.9989], ["Te", "4a", 0.1165, 0.4252, 0.3613], ["Te", "4a", 0.1206, 0.2594, 0.8824], ["Te", "4a", 0.1417, 0.0846, 0.383]]}}, "notes_on_the_results": {"notes": ["Through its 4 Te, each Cd shares corners with 7 Cd (Cd–Te–Cd 104 to 109°) and 5 Zn. Through its 4 Te, Zn shares corners with 10 Cd and 2 Zn (Zn–Te–Zn 114°).", "The relaxed crystal is itself among the listed phases, one from Alexandria.", "No moments survive from a start with parallel spins.", "The band gap is direct, at Γ."]}, "run_times": {"relaxation_and_ground_state": ["The learned potential PET-MAD, first guess at the structure, which DFT may not use (12 atoms): 11 s on 4 vCPUs (AMD EPYC).", "r²SCAN+rVV10 single point, 2 runs (12 atoms, 3×3×3 k-mesh): 19 s and 44 s (spin-polarised) on 4 vCPUs (Intel Xeon).", "r²SCAN+rVV10 single point (12 atoms, 108 k-points): 23 s on 16 vCPUs (AMD EPYC).", "r²SCAN+rVV10 relaxation (12 atoms, 3×3×3 k-mesh, 4 steps): 18 s on 4 vCPUs (AMD EPYC 9R45).", "r²SCAN+rVV10 single point with band energies (12 atoms, 3×3×3 k-mesh, bands at 80 k-points): 40 s on 4 vCPUs (AMD EPYC 9R45).", "r²SCAN+rVV10 single point with band energies (12 atoms, 3×3×3 k-mesh, bands at 5 k-points): 7 s on 16 vCPUs (AMD EPYC).", "r²SCAN+rVV10+SOC single point with band energies (12 atoms, 3×3×3 k-mesh, bands at 10 k-points): 75 s on 4 vCPUs (Intel Xeon 6975P-C).", "r²SCAN+rVV10+SOC single point with band energies (12 atoms, 3×3×3 k-mesh, with a search for the band edges over many further k-points): 16 s on 16 vCPUs (AMD EPYC).", "Together these used 26 vCPU-minutes."]}}